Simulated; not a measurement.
{"property": "binding of a point defect to a dislocation", "host": "Si", "host_structure": "diamond-cubic", "dislocation": "Lomer edge dislocation", "burgers_vector": "1/2⟨110⟩, 3.85 Å long", "line": "⟨110⟩", "glide_plane": "{001}", "form": "5/7 ring (rings as seen along the line)", "defect": "As in place of Si", "series": ["Substitutes for Si, and its vacancy, at the Lomer edge dislocation in Si, by defect", "As in place of Si at the dislocations of Si, by dislocation", "Substitutional As at the Lomer edge dislocation in diamond-cubic elements, by host"], "definition": "The defect's energy in the perfect crystal less that at its best place found at the core, each over the same cell without it, so that a positive value means attraction. The defect is defined by the atoms added and removed, and may take any shape. The main value has the Fermi level at the middle of each method's own gap, and on each side the charge that HSE06 makes stable there, among those found. The cores' own bands keep their filling.", "cell": "A periodic cell of 560 atoms, 15.4 Å long along the line, has two straight dislocations of opposite sign. Each lies 19 Å from the nearest other, and the cell was strained to cancel its mean stress, except along the line. One dislocation takes the defect.", "method": "Plane-wave PAW DFT in our DFT code, at 0 K, with no vibrations or spin–orbit coupling. Every run has a cutoff of 330 eV (the middle of its fade, and below the program's default for many elements) and Gaussian smearing of 0.01 eV. r²SCAN relaxed the structures, at its own lattice. The values in HSE06 and a dielectric-dependent r²SCAN hybrid (8.5% exact exchange, which is 1/ε∞ in r²SCAN) are single points on those. Each supercell's energy follows our DFT code's search for lower electronic states, magnetic ones included. The reference is a perfect supercell of 576 atoms with the same length along the line. Forces are under 0.02 eV/Å, at the k-point (¼, ¼, ¼). Charged cells have Kumagai and Oba's correction, with r²SCAN's static permittivity (a mean of 11.7), and the two cells are aligned by the potential at the atoms farthest from the cores. A charge counts only where our own test finds its carriers bound to the defect, and not spread through the cell or along a core. A carrier that only a hybrid's own relaxation would trap is missed.", "search": "At the core the learned potential PET-MAD made 65 relaxations, from unlike sites and from random leaps. At each charge of the main search another learned potential relaxed 45 starts. DFT relaxed 15 structures: the lowest of those and some sites picked for their strain or bonding, and at other charges its own lowest and some with a bond opened. The perfect crystal was searched likewise, with 3 in DFT.", "known_errors": "This kind of calculation missed its small check against measurements. In Si, r²SCAN binds neutral O 44% and neutral B 90% more strongly than measured, and neutral Au 53% more weakly, though measurements average over sites. A weaker check of sites, mostly against images of nitride alloys, passed with 9 of 10: in eight cases in GaN, AlN and diamond (four from one experiment) r²SCAN puts the solute on the observed side of the core, as its size alone would, and in GaN it picks the dislocation that gathers more Al, but not the one that gathers more Mg. Binding energies in other hosts, and the charge levels, are unchecked. In 15 repeats, a cell with 1.8 times the atoms changed r²SCAN's binding by 0.025 eV (3%) on average, and by up to 0.08 eV (20%) for a charged dopant in GaAs. In 5, a longer line changed it by 0.016 eV (1%) on average. In 29 random cases, two searches from different seeds, one twice as wide and neither with exchanges of atoms, gave main values within 0.05 eV in 25. For a vacancy and an interstitial in SiC they differed by 0.6 and 0.7 eV (19 and 66%). In 6 cases the energy at some charge differed by over 0.1 eV, so the other charges and the levels are less sure. On 67 bindings in 14 semiconductors, r²SCAN in VASP differed by 0.024 eV (2%) on average, and at most by 0.18 eV (43%), for Cu in InP. That leaves out five in which VASP ended in another spin state, and those in which it gave no value. In 58 tests of r²SCAN, PBEsol and RPBE on small cells, these settings gave forces within 0.5% of those at 600 eV with the default cores.", "doubts": ["Some of these results are doubtful; see the notes after them."], "charge": {"at_the_core": 1, "in_the_perfect_crystal": 1}, "binding_energy_eV": {"r²SCAN": 0.32, "HSE06": 0.33, "dielectric-dependent r²SCAN hybrid": 0.33}, "agreement": "All find attraction. They span 0.01 eV, or 3% of their mean size.", "by_charge": {"+1": {"r²SCAN at the core": "4 Si at 2.32–2.35 Å, 0.0 μB", "r²SCAN in the perfect crystal": "4 Si at 2.42 Å, 0.0 μB", "binding_eV": {"r²SCAN": 0.32, "HSE06": 0.33}}, "0": {"r²SCAN at the core": "4 Si at 2.48–2.79 Å, 1.0 μB, but not stable while the clean core is neutral, so the core itself may hold these carriers", "r²SCAN in the perfect crystal": "leaves electrons in a band"}, "−1": {"r²SCAN at the core": "4 Si at 2.48–2.80 Å, 0.0 μB, but not stable while the clean core is neutral, so the core itself may hold these carriers", "r²SCAN in the perfect crystal": "leaves electrons in a band"}, "−3": {"r²SCAN at the core": "leaves electrons in a band", "r²SCAN in the perfect crystal": "not calculated"}}, "charge_levels": {"about": "Transitions between the charges that count, in eV above the perfect crystal's valence edge, so with no shallow, hydrogen-like ones. HSE06 has only the charges that r²SCAN makes stable in or near its gap, at the core or in the crystal. The core's are given only within the window in which the clean core stays neutral, as judged by the clean array's bands and by opening a bond to trap two carriers.", "r²SCAN": {"crystal's_gap": 0.77, "in_the_perfect_crystal": "none found", "window": [0.21, 0.54], "at_the_core": "none found", "binding_eV_with_the_Fermi_level_at_the_window's_ends": [0.32, 0.32]}, "HSE06": {"crystal's_gap": 1.15, "in_the_perfect_crystal": "none found", "window": [0.23, 0.93], "at_the_core": "none found", "binding_eV_with_the_Fermi_level_at_the_window's_ends": [0.33, 0.33]}}, "by_place": {"about": "r²SCAN's binding at each unlike place that it relaxed, with the charge +1 there and in the perfect crystal. ", "columns": ["x from the core's middle (Å)", "y", "the clean site's volume (% over the crystal's)", "nearest atoms", "binding (eV)"], "rows": [[0.0, 4.0, -10.9, "4 Si at 2.32–2.35 Å", 0.32], [-1.7, 2.5, -7.1, "4 Si at 2.32–2.40 Å", 0.24], [-8.6, 0.7, 1.3, "4 Si at 2.36–2.59 Å", 0.02], [-9.7, -7.5, -0.1, "4 Si at 2.39–2.44 Å", 0.0, "between the dislocations"], [0.0, -3.1, 20.7, "4 Si at 2.48–2.69 Å", -0.16]]}, "structures_in_r²SCAN": {"about": "Of the main states. Atoms are given in Å from the guest, with z along the line, and at the core y normal to {001}. The crystal's nearest neighbours are 2.36 Å apart. A Löwdin charge depends on its basis, and suits only a comparison of the two places.", "clean_core": {"period_ang": 3.85, "in_7.70_ang_of_line": {"rings_of_3_4_5_or_7_atoms": {"5": 4, "7": 4}, "atoms_without_their_four_usual_neighbours": {}}, "shortest_and_longest_bonds_ang": {"Si–Si": [2.27, 2.56]}, "least_and_greatest_bond_angle_deg": [96, 129]}, "at_the_core": {"ang_from_the_core's_middle": 4.0, "side": "the extra half-plane's (compressed)", "clean_site's_Voronoi_volume_percent_over_the_crystal's": -10.9, "clean_site's_neighbours": {"Si": 4}, "electron's_potential_energy_at_the_clean_site_over_the_far_atoms'_eV": 0.61, "nearest_atoms": "4 Si at 2.32–2.35 Å", "ang_off_its_site": 0.02, "host_atoms_that_moved_over_0.3_bonds": 0, "Lowdin_charge_e": 0.06, "moment_added_to_the_cell_muB": 0.0, "charge_correction_eV": 0.07, "atoms": ["As 0.00 0.00 0.00", "Si 1.72 -1.56 0.00", "Si -1.72 -1.56 0.00", "Si 0.00 1.27 1.98", "Si 0.00 1.27 -1.97", "Si 1.19 -2.77 -1.93", "Si -1.19 -2.77 1.94", "Si -1.19 -2.77 -1.94", "Si 1.19 -2.77 1.94", "Si 3.62 -0.28 0.00", "Si -3.62 -0.28 0.00", "Si 1.94 2.47 -1.92", "Si 1.94 2.47 1.92", "Si -1.94 2.47 -1.92", "Si -1.94 2.47 1.92", "Si 0.00 -0.03 -3.86", "Si 0.00 -0.03 3.86", "Si 1.93 3.75 0.00", "Si -1.93 3.75 0.00"]}, "in_the_perfect_crystal": {"nearest_atoms": "4 Si at 2.42 Å", "ang_off_its_site": 0.0, "host_atoms_that_moved_over_0.3_bonds": 0, "Lowdin_charge_e": 0.04, "moment_added_to_the_cell_muB": 0.0, "charge_correction_eV": 0.07, "atoms": ["As 0.00 0.00 0.00", "Si 0.00 2.42 0.00", "Si -2.29 -0.81 0.00", "Si 1.14 -0.81 1.98", "Si 1.14 -0.81 -1.98", "Si 3.35 0.01 -1.92", "Si 1.11 -3.16 -1.92", "Si 1.11 -3.16 1.92", "Si 3.35 0.01 1.92", "Si -3.34 0.01 1.94", "Si -2.22 -3.16 0.00", "Si -3.34 0.01 -1.94", "Si 2.24 3.15 0.00", "Si -1.12 3.15 1.94", "Si -0.01 0.01 -3.86", "Si -1.12 3.15 -1.94", "Si -0.01 0.01 3.86"]}}, "notes_on_the_results": {"doubts": ["So whatever happens over about 5 Å from a core may owe more to the cell than to a lone dislocation."]}, "run_times": ["r²SCAN relaxation of the host alone in the dipole's cell, with a search for lower electronic states, in our DFT code (560 atoms): 302 s on 32 vCPUs (AMD EPYC).", "a search of a defect's sites and shapes, with the learned potential PET-MAD, 2 runs (560 to 576 atoms): 211 to 247 s each on 16 vCPUs (Intel Xeon).", "r²SCAN relaxation of the defect in the dipole's cell, with a search for lower electronic states, in our DFT code, 12 runs (560 atoms): 415 to 2,411 s each on 32 vCPUs (AMD EPYC, Intel Xeon).", "relaxations with a learned potential, and not DFT, 7 runs (560 to 576 atoms): 4 to 9 s each on one shared H100.", "r²SCAN relaxation of the defect in the dipole's cell, with a search for lower electronic states, in our DFT code, 3 runs (560 atoms): 37 to 76 s each on one H100.", "HSE06 single point of the defect in the dipole's cell, with a search for lower electronic states, in our DFT code, 2 runs (560 atoms): 50 to 120 s each on one H200.", "HSE06 single point of the host alone in the dipole's cell, with a search for lower electronic states, in our DFT code (560 atoms): 49 s on one H100.", "r²SCAN relaxation of carriers that the clean core traps, in the dipole's cell, with a search for lower electronic states, in our DFT code, 2 runs (560 atoms): 529 to 591 s each on 32 vCPUs (AMD EPYC).", "dielectric-dependent r²SCAN hybrid single point of the defect in the dipole's cell, with a search for lower electronic states, in our DFT code (560 atoms): 67 s on one H200.", "dielectric-dependent r²SCAN hybrid single point of the host alone in the dipole's cell, with a search for lower electronic states, in our DFT code (560 atoms): 56 s on one H200.", "r²SCAN relaxation of the host alone in the perfect supercell, with a search for lower electronic states, in our DFT code (576 atoms): 321 s on 32 vCPUs (AMD EPYC).", "r²SCAN relaxation of the defect in the perfect supercell, with a search for lower electronic states, in our DFT code, 3 runs (576 atoms): 337 to 852 s each on 32 vCPUs (AMD EPYC).", "HSE06 single point of the defect in the perfect supercell, with a search for lower electronic states, in our DFT code (576 atoms): 52 s on one H200.", "HSE06 single point of the host alone in the perfect supercell, with a search for lower electronic states, in our DFT code (576 atoms): 47 s on one H100.", "dielectric-dependent r²SCAN hybrid single point of the defect in the perfect supercell, with a search for lower electronic states, in our DFT code (576 atoms): 69 s on one H200.", "dielectric-dependent r²SCAN hybrid single point of the host alone in the perfect supercell, with a search for lower electronic states, in our DFT code (576 atoms): 56 s on one H200.", "HSE06 single point of the defect in the dipole's cell, with a search for lower electronic states, in our DFT code (560 atoms): 51 s on one H100."]}